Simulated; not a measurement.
{"fragment": "HI", "formula": "HI", "face": "tetragonal MoSi₂(110)", "about": "Part of a network of reactions for the thermal atomic layer deposition of MoSi2 on itself. The slab was cut from the crystal at rev-vdW-DF2's lattice (a = 3.215, c = 7.867 Å), and is 6.8 Å thick, with its lowest 50% of atoms held and Mo and Si outermost. In rev-vdW-DF2 its surface energy is 8% above that of the lowest face that was tried, (112), at chemical potentials midway between those of the film's equilibria with its two neighbouring solids. In rev-vdW-DF2's tests of this slab with Cl, CO and an adatom, a finer k-mesh than the energies' moved an energy of adsorption by up to 0.005 eV (0.2%), a wider cell (where the site was the same) by 0.007 eV (0.3%), and more held layers by 0.04 eV (2.1%), where the percentages are of those energies' mean size. The film is taken to be this form of the crystal, though it may grow in another, or be amorphous.", "method": "Plane-wave PAW DFT. rev-vdW-DF2 made the structures and vibrations, from starts that learned potentials proposed, and r²SCAN+rVV10, optB88-vdW and RPBE are single points on those structures. optB88-vdW is close kin to rev-vdW-DF2, so their agreement shows little, and RPBE has no dispersion, so it binds large fragments too weakly. A star marks what is adsorbed. Each fragment is alone in its cell on a clean face, where a film that grows is crowded and rough. Energies are electronic, with no zero-point energy unless they say so. The slab is Mo28Si56, with its lowest 42 atoms held, in a cell of 1.25 nm² by 22.5 Å, with a dipole correction. Its k-mesh is 2×2 shifted for structures and 3×3 for energies, which are extrapolated from a Gaussian smearing of 0.2 eV. Each energy had a search for lower electronic states. rev-vdW-DF2's also tested for a magnet, and the other methods have spin only where it found one. Free molecules and solids were relaxed in rev-vdW-DF2 too, in cells and meshes of their own, and each method has one cutoff for them and the slab. Atoms count as bonded within 1.22 times the sum of their covalent radii plus 0.1 Å, and hollows of different stacking aren't told apart. Wavenumbers are with the slab held still, so by the reduced mass the stretch of a bond to one of its atoms is too low, by up to about half where that atom is much the lighter.", "search": "The learned potential PET-MAD relaxed 32 starts, which were made by docking it at random sites. It then tried 16 changes to the lowest. Another learned potential relaxed 48 more starts. DFT relaxed 3 of the proposed structures.", "known_errors": ["Against 9 binding energies of H, O and small molecules on Ru, Rh and Ir, derived from measurements, the mean absolute error was 0.33 eV (29% of the mean size) in rev-vdW-DF2, 0.49 (43%) in r²SCAN+rVV10, 0.33 (29%) in optB88-vdW and 0.29 (25%) in RPBE. In rev-vdW-DF2, all of them were too strong. RPBE's error is mostly that of NH₃ and two alkanes, which it binds too weakly or not at all. In rev-vdW-DF2, 7 differences between them of over 0.2 eV (0.61 on average) were 25% off, and 100% had the right sign. So rev-vdW-DF2 missed our pass mark (0.2 eV and 25%, with differences under 50% off and 85% right in sign). Trends between faces are barely tested. No measured case had a halogen, a precursor or a large ligand, or was on Mo or a compound.", "A random 75 early fragments were searched again, about three times as hard and from another seed. In rev-vdW-DF2 that found a state over 0.1 eV lower (3% of a mean formation energy) in 6 of them, by at most 0.8 eV. The larger ones among them had had about 50 to 65 starts on PET-MAD, where later ones have 112."], "first_starts_that_became_something_else_on_PET-MAD": {"H* + I*": 18}, "adsorption_energy_eV": {"reaction": "HI(g) → HI*", "rev-vdW-DF2": -0.81, "r²SCAN+rVV10": -0.83, "optB88-vdW": -0.81, "RPBE": -0.25, "range": "0.58 eV, 86% of their mean size (0.02 eV without RPBE)", "signs": "agree"}, "desorption": {"about": "Whole, by detailed balance with an ideal gas, assuming that every collision sticks with no barrier, on 15 sites a nm². It may react sooner. The adsorbate's atoms vibrate harmonically on a rigid slab, with imaginary modes and those under 50 cm⁻¹ raised to that, which understates the entropy of what is loosely bound.", "°C": [200, 300, 400], "rev-vdW-DF2_zero_point_change_on_adsorbing_eV": 0.03, "free_energy_of_adsorption_at_10_Pa_eV": {"rev-vdW-DF2": [0.26, 0.48, 0.69], "r²SCAN+rVV10": [0.25, 0.47, 0.68], "optB88-vdW": [0.27, 0.49, 0.7], "RPBE": [0.83, 1.04, 1.25]}, "log10_rate_constant_per_s": {"rev-vdW-DF2": [6.7, 8.0, 9.0], "r²SCAN+rVV10": [6.5, 7.9, 8.9], "optB88-vdW": [6.8, 8.1, 9.0], "RPBE": [12.6, 13.0, 13.2], "range": [6.1, 5.1, 4.3], "range_without_RPBE": [0.3, 0.2, 0.1]}}, "in_rev-vdW-DF2": {"bonded": "I to 1 Mo", "bonds_to_the_slab_Å": {"I1–Mo(s)": [2.85]}, "own_bonds_Å": {"I1–H2": 1.66}, "bader_charge_e": 0.02, "bader_charges_e": {"I1": 0.09, "H2": -0.07}, "work_function_eV": {"clean": 4.45, "with_it": 4.14}, "d_band_centre_of_the_bonded_atoms_when_clean_eV": -0.11, "largest_move_of_a_slab_atom_Å": 0.03, "wavenumbers_cm-1": "31 33 93 167 449 1947", "structure_Å": "I1 0.00 0.00 2.77; H2 -0.38 -1.52 3.31; Mo(s) -0.03 -0.17 -0.07"}, "run_times": ["a search for a fragment's poses with the learned potential PET-MAD (86 atoms): 168 s on 16 vCPUs (Intel Xeon).", "relaxations with a learned potential, and not DFT (86 atoms): 8 s on one shared H100.", "rev-vdW-DF2 relaxation of a slab, 4 runs (84 to 86 atoms): 23 to 186 s each on 16 vCPUs (AMD EPYC, Intel Xeon).", "rev-vdW-DF2 single point on a slab, with a search for lower electronic states, 3 runs (84 to 86 atoms): 35 to 369 s each on 16 vCPUs (AMD EPYC, Intel Xeon).", "r²SCAN+rVV10 single point on a slab, with a search for lower electronic states, 2 runs (84 to 86 atoms): 251 to 256 s each on 16 vCPUs (Intel Xeon).", "optB88-vdW single point on a slab, with a search for lower electronic states, 2 runs (84 to 86 atoms): 44 to 63 s each on 16 vCPUs (AMD EPYC, Intel Xeon).", "RPBE single point on a slab, with a search for lower electronic states, 2 runs (84 to 86 atoms): 28 to 101 s each on 16 vCPUs (AMD EPYC, Intel Xeon).", "rev-vdW-DF2 force constants of an adsorbate by finite differences in the DFT code (86 atoms): 217 s on 16 vCPUs (Intel Xeon)."]}